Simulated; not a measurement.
{"formula": "HfZr3Sb4", "space_group": "P3m1", "property": "Mössbauer parameters", "of": {"nucleus": "121Sb"}, "method": {"name": "r²SCAN", "program": "dft", "known_error": "In our tests its isomer shifts missed 16 measured ones by 0.5 mm/s on average, and its quadrupole couplings missed 83 measured ones of various elements, three of them Sb's, by 10% in the median."}, "notes": ["The parameters are for atoms at rest. Velocities are for the γ ray of 37.13 keV. The coupling is eQVzz, for the ground level's tabulated quadrupole moment Q of −543 mb (Stone, IAEA, INDC(NDS)-0833, 2021). A site's number counts its element's sites in the structure's order.", "The isomer shift is against InSb, from the density at the nucleus by a straight line that is fitted to the measured shifts of 16 sites. In our tests that line put InSb itself at +0.47 mm/s, and not at zero. How well it ranks similar crystals hasn't been tested.", "Spin–orbit coupling is left out, which can move the gradients at and beside Hf and Sb. In our tests it moved some heavy elements' by next to nothing, and Bi's in Bi₂Se₃ by over half."], "caution": "The crystal's structure or ground state is in some doubt; see the notes after the results.", "structure": {"cell": {"a": 4.118, "c": 13.523}, "sites": [["Hf", "1a", 0, 0, 0], ["Zr", "1a", 0, 0, 0.2616], ["Zr", "1b", "1/3", "2/3", 0.4985], ["Zr", "1b", "1/3", "2/3", 0.7636], ["Sb", "1a", 0, 0, 0.6314], ["Sb", "1b", "1/3", "2/3", 0.1286], ["Sb", "1c", "2/3", "1/3", 0.3802], ["Sb", "1c", "2/3", "1/3", 0.8839]], "relaxed_in": "r²SCAN", "starting_structure": "a calculated one from the Open Quantum Materials Database"}, "values": {"sites": {"Sb1": {"isomer_shift_mm_per_s": 1.53, "quadrupole_coupling_mm_per_s": 0.96, "Vzz_1e21_V_per_m2": -2.18, "asymmetry": 0, "Vzz_axis": "along c"}, "Sb2": {"isomer_shift_mm_per_s": 1.67, "quadrupole_coupling_mm_per_s": 1.12, "Vzz_1e21_V_per_m2": -2.56, "asymmetry": 0, "Vzz_axis": "along c"}, "Sb3": {"isomer_shift_mm_per_s": 1.72, "quadrupole_coupling_mm_per_s": -1.86, "Vzz_1e21_V_per_m2": 4.23, "asymmetry": 0, "Vzz_axis": "along c"}, "Sb4": {"isomer_shift_mm_per_s": 1.87, "quadrupole_coupling_mm_per_s": -1.79, "Vzz_1e21_V_per_m2": 4.09, "asymmetry": 0, "Vzz_axis": "along c"}}, "mean_isomer_shift_mm_per_s": 1.7}, "ground_state": {"method": "r²SCAN", "program": "dft", "energy_above_hull_meV_per_atom": 40, "magnetic_order": "none"}, "notes_on_the_results": {"notes": ["By Löwdin's projections, Sb2's valence shell holds 1.53 s and 3.76 p electrons, of which the p orbital along the axis of Vzz holds 1.28 electrons, and the two across it 1.24 each on average; Sb3's valence shell holds 1.50 s and 3.79 p electrons, of which the p orbital along the axis of Vzz holds 1.25 electrons, and the two across it 1.27 each on average; Sb4's valence shell holds 1.49 s and 3.79 p electrons, of which the p orbital along the axis of Vzz holds 1.25 electrons, and the two across it 1.27 each on average. These counts move charge from anions to cations, so they compare only between sites with like neighbours, and to about 0.03 electron. In our tests an imbalance of under 0.2 electron followed the gradient poorly. In a few test crystals an s electron was worth about −19 mm/s of shift, and a p electron +1.", "The remaining notes are on the crystal's structure and ground state.", "Another structure of this formula, one built by analogy with a form of Zr₃TiSb₄, in space group R3, lies 24 meV per atom below the crystal."]}, "run_times": {"this_property": ["r²SCAN single point with electric field gradients, 2 runs (8 atoms): 8 s (1,215 k-points) and 35 s (2,178 k-points) on 16 vCPUs.", "r²SCAN single point (8 atoms, 576 k-points): 27 s on 4 vCPUs (AMD EPYC).", "Together these used 13 vCPU-minutes."]}}